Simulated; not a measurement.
{"formula": "Bi2Mg4O9", "space_group": "P-3c1", "property": "point defect", "of": {"defect": "interstitial H"}, "method": {"name": "r²SCAN supercell at one k-point, searched from several starting structures in PBEsol, corrected for its size, and set against HSE06's band edges", "program": "VASP 6.6.1, with our DFT code for the band edges and the permittivity, and pydefect 0.10.1 for the correction", "known_error": "Hydrogen's levels were 0.07 eV from measured ones on average in eight semiconductors; formation energies were 0.5 eV off for Schottky and Frenkel pairs, nearly all in halides, and a like calculation of neutral oxygen vacancies was 0.8 eV off."}, "notes": ["Charges from +1 to −1 were calculated, in a supercell of 120 atoms whose images lie 10.6 Å apart. There, at one mean-value k-point, away from Γ, VASP relaxed twelve defect structures with PBEsol, and then, with r²SCAN, the best at each charge that the defect held. A relaxation stops, often at its first step in the second functional, once it is predicted to gain under 4 meV more in the first or 8 meV in the second, and that gain is counted. One that runs out of steps may have up to 50 meV left. The size correction (after Kumagai and Oba) uses a static permittivity of 9.8 to 13.7 by axis.", "Only its likeliest places were calculated, so a lower one may have been missed. Only the nearest neighbours are listed, so longer bonds may be left out. In such a compound of Bi, HSE06's gap may be too wide as well as too narrow, and the levels' depths err with it. The edges' error also passes into the formation energies of charged states, and of those with a shallow or localised carrier.", "The remaining notes are on the crystal's structure and ground state.", "The gap in r²SCAN is typically 20 to 30% too narrow, by our tests."], "caution": "Some of these results are doubtful; see the notes after them.", "values": {"host_band_gap_eV": 2.85, "stable_charges": [1, 0], "further_charges_may_be_stable": true, "transition_levels": [{"charges": "+1/0", "above_valence_band_eV": null, "below_conduction_band_eV": null}], "formation_energy_with_fermi_level_at_valence_band_top_eV": {"+1": -1.25, "0": null, "-1": 4.71}, "formation_energy_with_fermi_level_in_mid_gap_eV": 0.17, "growth_for_these_energies": {"chemical_potentials_from_elements_at_0_K_eV": {"H": -1.65}, "in_equilibrium_with": ["solid MgO from the Materials Project", "solid Bi₄O₇ from the Materials Project", "solid Mg(OH)₂ from the Materials Project"]}}, "structure": {"cell": {"a": 5.287, "c": 14.23}, "sites": [["Bi", "4c", 0, 0, 0.1406], ["Mg", "4d", "1/3", "2/3", 0.0166], ["Mg", "4d", "1/3", "2/3", 0.3124], ["O", "6f", 0.2966, 0, 0.25], ["O", "12g", 0.0298, 0.3704, 0.9163]], "relaxed_in": "r²SCAN", "starting_structure": "a calculated one from the Alexandria database"}, "ground_state": {"method": "r²SCAN", "program": "our DFT code", "energy_above_hull_meV_per_atom": 0, "magnetic_order": "none"}, "notes_on_the_results": {"notes": ["Aligned by the mean electrostatic potential, HSE06's valence-band top lies 0.82 eV below r²SCAN's, and its conduction-band bottom 0.22 eV above r²SCAN's, whose gap is 1.81 eV with the supercell's settings. These values leave out spin–orbit coupling, which widens the ground state's gap by 0.04 eV. Unless it is said below, a deep level stays put while those edges move, so its depth changes by that edge's shift.", "The level (+1/0) isn't settled: at a charge of 0, the search for a trapped electron found only one that has at most a quarter of its orbital on any one atom, and whose depth this method can't give. Such a carrier can still be a small polaron that one atom shares with its neighbours. By r²SCAN or r²SCAN+rVV10, with the self-interaction taken out, most that we examined had over two thirds of their orbital on seven atoms. It isn't known whether the defect can turn negative.", "At a charge of +1, it has 1 O at 0.99 Å.", "At a charge of −1 it or the atoms near it can rearrange, but the best such structure that was found misses being stable by 0.30 eV where it comes nearest: it has 1 O at 0.98 Å.", "By these energies the crystal can't form from O₂ at 1000 K and 1 bar (−1.10 eV for O), so the growth that needs the least of that gas is taken, whether or not it is the best. From H₂ gas at 1000 K and 1 bar, whatever else that would form, H⁺ costs −2.19 eV with the Fermi level at the valence-band top.", "These further numbers aren't settled. A state at a charge of 0 isn't counted, since a carrier might trap itself more deeply. If it is counted, then by r²SCAN's own states, at +1, 0 and −1, (+1/0) lies 0.32 eV below the conduction-band bottom. At a charge of 0 the search for a trapped electron found one that is bound by 0.67 eV, but only 23% of it lies on its leading atom. The distortion that traps the electron costs 0.84 eV, so that its light would peak at 1.34 eV.", "These numbers aren't settled, and are only for information. With the Fermi level at the valence-band top, the formation energy came out at 1.56 eV or less at a charge of 0. A bound isn't a run's energy, but that of the next charge with a weakly bound carrier added.", "Steam and hydrogen's other gaseous compounds are counted only as solids at 0 K, so in a crystal that hydrogen reduces easily the true formation energy is higher. With the Fermi level less than 1.25 eV above the valence-band top its energy is below zero, so it would form until it had pushed the Fermi level back."]}, "run_times": {"this_property": ["Our DFT code, HSE06 single point with band energies (30 atoms, 36 k-points, bands at 1 k-point): 78 s on 16 vCPUs (AMD EPYC).", "Our DFT code, r²SCAN single point with band energies (30 atoms, 72 k-points, bands at 4 k-points): 20 s on 4 vCPUs (AMD EPYC).", "Our DFT code, r²SCAN DFPT Γ-point phonons, permittivity and Born charges with their ground state (30 atoms, 50 k-points, further k-points of its own for the field's response): 2.0 min on 16 vCPUs (AMD EPYC).", "pydefect, finite-size charge corrections, 17 runs: 2 to 4 s each on 4 vCPUs, summing to 42 s.", "Its runs, timed or not, include those on the perfect crystal, and any on an element, but not those behind its hull of competing phases."]}}